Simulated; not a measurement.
{"formula": "K3AgSe2", "space_group": "R-3c", "property": "relaxed structure and formation energy", "method": {"name": "r²SCAN+rVV10", "program": "dft"}, "notes": ["A learned potential took the relaxation's first steps, and DFT finished it. No distortion of lower symmetry was looked for, except any that an order of spins or orbitals brings, so the crystal may be unstable against one.", "The hull is built from a list of measured and predicted phases of these elements, in the same method. Most of those were relaxed by a learned potential and then loosely by DFT, which in a few left the potential's cell as it was.", "In our tests the cohesive energies of 22 transition metals missed by 0.4 eV per atom on average, and a compound carries its elements' errors in proportion.", "The formation energy is relative to bcc K, fcc Ag and trigonal Se.", "Our list of phases has no other structure of this formula, so none was compared.", "r²SCAN+rVV10 puts Cu's and Ag's filled d levels too high, so such a compound's gap is typically 0.6 to 1.1 eV too narrow, and can close."], "values": {"formation_energy_eV_per_atom": -1.04, "energy_above_hull_meV_per_atom": 7, "cohesive_energy_eV_per_atom": 2.93, "band_gap_eV": 2.4, "gap_is_direct": false, "least_direct_gap_eV": 2.56, "density_g_per_cm3": 3.09, "volume_Å3_per_atom": 34.33, "magnetic_order": "none", "dimensions_of_bonding": 3, "is_polar": false, "nearest_neighbours_Å": {"Ag–Se": 2.45, "K–Se": 3.3}, "neighbours": {"K": "4 Se at 3.30 Å [KSe₄, with angles of 83, 105, 109 and 128°]", "Ag": "2 Se at 2.45 Å (180° apart)", "Se": "1 Ag at 2.45 Å and 6 K at 3.30 Å"}, "shortest_distances_of_other_pairs_Å": {"K–Ag": 3.53}, "lowest_mixture_of_other_formulas": [{"formula": "K2Se", "space_group": "Fm-3m", "share_of_atoms": 0.5, "formation_energy_eV_per_atom": -1.292, "structure_is_from": "the Materials Project"}, {"formula": "KAgSe", "space_group": "P6_3/mmc", "share_of_atoms": 0.5, "formation_energy_eV_per_atom": -0.803, "structure_is_by_analogy": true}], "energy_above_that_mixture_meV_per_atom": 7}, "structure": {"cell": {"a": 8.773, "c": 18.545}, "sites": [["K", "18e", 0.2819, 0, 0.25], ["Ag", "6b", 0, 0, 0], ["Se", "12c", 0, 0, 0.1321]], "relaxed_in": "r²SCAN+rVV10", "before_relaxation": {"source": "a calculated one, made by putting other elements into a structure from the Materials Project or the Crystallography Open Database and relaxing it with the learned potential PET-OMat", "space_group": "R-3c", "cell": {"a": 8.99, "c": 18.761}, "sites": [["K", "18e", 0.282, 0, 0.25], ["Ag", "6b", 0, 0, 0], ["Se", "12c", 0, 0, 0.1317]]}}, "notes_on_the_results": {"notes": ["The KAgSe in the mixture lies 8 meV per atom below a measured form, which is in space group P4/nmm (COD 1509424).", "The relaxed crystal is itself among the listed phases, one built by analogy with a form of K₃AuSe₂.", "No moments survive from a start with parallel spins.", "The band gap is indirect, from the zone-boundary point k = (0, 0.5, 1) to Γ. The least direct gap lies at Γ. Here k is in the reciprocal axes of the conventional cell."], "on_the_method": {"known_error": "On compounds with a large volume per atom in our tests, it missed measured formation enthalpies by 0.06 eV per atom and volumes by 1.7% on average. Its competing phases and elements may have used any of our builds. Put on one zero, their energies agreed within 0.13 meV per atom in nine of ten, but about one magnetic run in fifty ended in another state."}}, "run_times": {"relaxation_and_ground_state": ["r²SCAN+rVV10 single point, 2 runs (12 atoms): 9 s (3×3×3 k-mesh, spin-polarised) and 10 s (98 k-points) on 4 vCPUs (AMD EPYC).", "r²SCAN+rVV10 relaxation (12 atoms, 3×3×3 k-mesh, 5 steps): 14 s on 4 vCPUs (AMD EPYC).", "r²SCAN+rVV10 single point with band energies (12 atoms, 3×3×3 k-mesh, bands at 43 k-points): 6 s on 16 vCPUs (AMD EPYC).", "r²SCAN+rVV10 single point with band energies (12 atoms, 3×3×3 k-mesh, bands at 19 k-points): 11 s on 4 vCPUs (AMD EPYC).", "Together these used 4.5 vCPU-minutes."]}}